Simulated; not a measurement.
{"material": "amorphous Al₆₁Si₂₃Y₁₆ oxide", "family": "amorphous high-κ oxides", "design": {"base": "Al", "second": "Si", "second_percent": 23, "third": "Y", "third_percent": 16, "fourth": null, "fourth_percent": 0, "nitrogen": 0}, "nominal_atomic_percent": {"Al": 23.33, "O": 61.76, "Si": 8.8, "Y": 6.12}, "method": "The learned potential PET-MAD-S 1.6 cooled 6 melts of about 102 atoms (starting temperature 3800 to 4100 K) at 83 to 91 K/ps, with its pressure corrected to DFT's, to 45% of their starting temperature, and then to 300 K in a few ps. r²SCAN+rVV10 then relaxed each glass's atoms and volume at 0 K. Springs kept the hot anions from pairing. So fast a quench leaves more disorder than a real glass has, and the composition may really crystallise or unmix. VASP then calculated the cells in r²SCAN+rVV10 at one k-point, without spin. A cell counts as relaxed if no force is over 0.15 eV/Å. A learned potential proposes how the ions follow a strain or a field, and directions in which it slides are pinned. That can leave one cell's modulus a fifth too high. The moduli are Voigt's averages, an upper bound. Neighbours are counted within 1.32 times the cation's usual distance to its three nearest anions, and their means are over the cations. The mean bond length averages each kind of bond's median. The formation energy is from the elements' crystals and molecules, whose runs had their own cutoff and k-meshes, with no correction. The electrons' responses are plain r²SCAN's. The spectrum is of independent electrons on a finer mesh, with the empty bands raised by HSE06's shift. Tauc's line is fitted where α is 30,000 to 200,000 per cm, and no gap is given where it ends well below the cells' lowest transitions. The index is at 633 nm, from ε∞ in a finite field, with that spectrum's dispersion.", "check_against_measurements": {"summary": "Against measurements on dense films and bulk glasses of oxides and oxynitrides, this method's mean error, and its root-mean-square error in a change, were: density 1% low and 5% (45 cases); Young's modulus 18% low and 21% (29 cases); index 1% high and 3% (34 cases); dielectric constant κ 3% low and 37% (76 cases); Tauc gap 13% low and 23% (31 cases, and 1 with no value). Over amorphous materials of all sorts, they were 1% high and 2% for 50 bond lengths, and 1% high and 13% for 53 coordination numbers. No formation energy or thermal conductivity was compared.", "properties": {"density": {"bar": "met", "least_change_taken_as_resolved": "12%"}, "Young's modulus": {"bar": "missed, with an error in a change of 21% (23% among films), against a bar of 11% and 64% for predicting no change", "least_change_taken_as_resolved": "26%"}, "refractive index": {"bar": "missed, with an error in a change of 4.1% among films, against a bar of 3.5% and 19% for predicting no change", "least_change_taken_as_resolved": "7%"}, "dielectric constant κ": {"bar": "missed, with an error in a change of 37% (45% among films), against a bar of 15% and 90% for predicting no change", "least_change_taken_as_resolved": "57%"}, "Tauc gap": {"bar": "missed, with an error in a change of 23%, against a bar of 9% and 39% for predicting no change", "least_change_taken_as_resolved": "26%"}, "mean bond length": {"bar": "missed, with an error in a change of 2.7% among films, against a bar of 2% and 22% for predicting no change", "least_change_taken_as_resolved": "4%"}, "mean coordination number": {"bar": "missed, with an error in a change of 13% (15% among films), against a bar of 10% and 69% for predicting no change", "least_change_taken_as_resolved": "17%"}}}, "density_g_per_cm3": {"mean": 3.263, "standard_error": 0.038, "cells": 6}, "youngs_modulus_gpa": {"mean": 111.671, "standard_error": 3.821, "cells": 6}, "refractive_index": {"mean": 1.668, "standard_error": 0.006, "cells": 4}, "static_dielectric_constant": {"mean": 7.984, "standard_error": 0.185, "cells": 4}, "tauc_gap_ev": {"mean": 6.085, "standard_error": 0.129, "cells": 4}, "mean_coordination": {"mean": 4.637, "standard_error": 0.039, "cells": 6}, "mean_bond_length_angstrom": {"mean": 1.88, "standard_error": 0.006, "cells": 6}, "formation_energy_ev_per_atom": {"mean": -3.245, "standard_error": 0.005, "cells": 6}, "reuss_lower_bound_on_youngs_modulus_gpa": 99.775, "neighbours": {"Al": {"O": {"number": 4.392, "median_distance_angstrom": 1.796}}, "O": {"Al": {"number": 1.661, "median_distance_angstrom": 1.796}, "Si": {"number": 0.574, "median_distance_angstrom": 1.631}, "Y": {"number": 0.635, "median_distance_angstrom": 2.326}}, "Si": {"O": {"number": 4.019, "median_distance_angstrom": 1.631}}, "Y": {"O": {"number": 6.486, "median_distance_angstrom": 2.326}}}, "spectrum": {"note": "Near and below the gap it includes the defect states that so fast a quench leaves.", "photon_energy_ev": [5.1, 5.6, 6.1, 6.6, 7.1, 7.6, 8.1, 8.6, 9.1], "epsilon_2": [0.002, 0.01, 0.051, 0.145, 0.304, 0.628, 1.071, 1.469, 1.812]}, "notes_on_the_results": {"remarks": ["HSE06's highest filled and lowest empty levels at Γ, which may be a defect's, lie 5.59, 5.79, 5.08, 5.28 eV apart in the cells. It puts the six levels on each side of the gap 1.17 eV further apart, on average, than r²SCAN does.", "Tauc's line is fitted to the cells' mean r²SCAN spectrum of independent electrons, raised by that much, where α is 30,000 to 200,000 cm⁻¹. α first reaches 10,000 cm⁻¹ at 6.20 eV and 100,000 cm⁻¹ at 7.50 eV.", "The cells' own indices are 1.662, 1.683, 1.668, 1.657, and those cells' mean density is 3.236 g/cm³."]}, "run_times": ["melt and quench on the learned potential PET-MAD-S 1.6 (with VASP's single points, to correct its pressure), 6 runs (102 atoms): 3,258 to 3,677 s each on 4 vCPUs (Intel Xeon).", "r²SCAN+rVV10 relaxation in VASP, 6 runs (102 atoms): 226 to 621 s each on 16 vCPUs (AMD EPYC, Intel Xeon).", "r²SCAN response to a field in VASP, 4 runs (102 atoms): 837 to 2,421 s each on 16 vCPUs (AMD EPYC).", "r²SCAN+rVV10 force constants in VASP, 4 runs (102 atoms): 385 to 731 s each on 16 vCPUs (AMD EPYC, Intel Xeon).", "r²SCAN+rVV10 elastic constants in VASP, 6 runs (102 atoms): 620 to 1,305 s each on 16 vCPUs (AMD EPYC, Intel Xeon).", "HSE06 levels in VASP, 4 runs (102 atoms): 115 to 212 s each on 16 vCPUs (AMD EPYC, Intel Xeon).", "r²SCAN optical spectrum in VASP, 4 runs (102 atoms): 617 to 811 s each on 16 vCPUs (AMD EPYC)."]}